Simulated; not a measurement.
{"formula": "Tl2BiInCl6", "space_group": "R3", "property": "electric field gradients and quadrupole couplings", "method": {"name": "r²SCAN+rVV10", "program": "dft", "known_error": "In our tests on 74 crystals, 83 quadrupole couplings of various elements lay typically 10% from the measured ones, and within 25% four times in five, though small ones can be far off."}, "notes": ["The gradients are for atoms at rest. Vzz is the tensor's principal value of largest size. A coupling is the size of eQVzz/h, for the isotope's tabulated quadrupole moment Q (Stone, IAEA, INDC(NDS)-0833, 2021, and for Bi arXiv:2503.19488). A site's number counts its element's sites in the structure's order. The gradients are calculated with harder PAW data than usual, which can change the gradients at elements other than Bi by about a tenth.", "Spin–orbit coupling is left out, which can move the gradients at and beside Tl, Bi and In. In our tests it moved some heavy elements' by next to nothing, and Bi's in Bi₂Se₃ by over half.", "The remaining notes are on the crystal's structure and ground state.", "Without spin–orbit coupling, the gap in r²SCAN+rVV10 of a compound of Pb, Bi or Po can be far wider than the real one, as it is in PbTe and Bi₂Te₃.", "With spin–orbit coupling a gap in r²SCAN+rVV10 is usually too narrow, so it needn't be nearer the real one than the gap without."], "caution": "The crystal's structure or ground state is in some doubt; see the notes after the results.", "values": {"sites": {"Tl1": {"Vzz_1e21_V_per_m2": 5.08, "asymmetry": 0.0}, "Tl2": {"Vzz_1e21_V_per_m2": -2.03, "asymmetry": 0.0}, "Bi": {"Vzz_1e21_V_per_m2": -4.87, "asymmetry": 0.0, "Vzz_axis": "along c", "isotope": "209Bi", "quadrupole_coupling_size_MHz": 49.7, "highest_NQR_line_MHz": 8.28}, "In": {"Vzz_1e21_V_per_m2": 1.11, "asymmetry": 0.0, "isotope": "115In", "quadrupole_coupling_size_MHz": 20.7, "highest_NQR_line_MHz": 3.45}, "Cl1": {"Vzz_1e21_V_per_m2": 8.07, "asymmetry": 0.19, "isotope": "35Cl", "quadrupole_coupling_size_MHz": 15.9, "highest_NQR_line_MHz": 8.02}, "Cl2": {"Vzz_1e21_V_per_m2": 10.0, "asymmetry": 0.19, "isotope": "35Cl", "quadrupole_coupling_size_MHz": 19.9, "highest_NQR_line_MHz": 9.98}}}, "structure": {"cell": {"a": 8.033, "c": 16.4}, "sites": [["Tl", "3a", 0, 0, 0], ["Tl", "3a", 0, 0, 0.4737], ["Bi", "3a", 0, 0, 0.7281], ["In", "3a", 0, 0, 0.2496], ["Cl", "9b", -0.0058, 0.3982, 0.4723], ["Cl", "9b", 0.0847, 0.6798, 0.2922]], "relaxed_in": "r²SCAN+rVV10", "starting_structure": "a calculated one from the Alexandria database"}, "ground_state": {"method": "r²SCAN+rVV10", "program": "dft", "energy_above_hull_meV_per_atom": 100, "magnetic_order": "none"}, "notes_on_the_results": {"notes": ["By Löwdin's projections, Bi's p orbital along the axis of Vzz holds 0.62 electrons, and the two across it 0.61 each on average. These counts move charge from anions to cations, so they compare only between sites with like neighbours, and to about 0.03 electron. In our tests an imbalance of under 0.2 electron followed the gradient poorly.", "The remaining notes are on the crystal's structure and ground state.", "The crystal's relaxation moved far from the starting structure."]}, "run_times": {"this_property": ["r²SCAN+rVV10 single point with electric field gradients (10 atoms, 162 k-points, 800 eV cutoff): 1.8 min on 4 vCPUs (Intel Xeon).", "r²SCAN+rVV10 single point (10 atoms, 162 k-points): 49 s on 4 vCPUs (Intel Xeon).", "Together these used 10 vCPU-minutes."]}}